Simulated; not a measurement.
{"formula": "Sr3Au4Zn2In2", "space_group": "P-3m1", "property": "Bader charges", "method": {"name": "r²SCAN, with Bader's analysis of the density", "program": "our DFT code", "known_error": "In our tests on over 100 crystals, our DFT code's and VASP's mean charges of an element differed by 0.01 e in the median, and by about 0.3 e at most, in perchlorates, where our DFT code's match a calculation with all the electrons."}, "notes": ["A Bader charge is not an oxidation state: in a salt it's usually smaller, and in an alloy it also counts how the atoms share the space.", "Our own script averages the atoms' charges, and gives any maximum of the density on a bond between two like atoms of a non-metal or metalloid to those atoms.", "Electrons between the atoms, as in an electride, count as an atom's unless the density has a maximum there.", "The values leave out spin–orbit coupling."], "structure": {"cell": {"a": 4.604, "c": 15.525}, "sites": [["Sr", "1a", 0, 0, 0], ["Sr", "2c", 0, 0, 0.2675], ["Au", "2d", "1/3", "2/3", 0.1304], ["Au", "2d", "1/3", "2/3", 0.6151], ["Zn", "2d", "1/3", "2/3", 0.8649], ["In", "2d", "1/3", "2/3", 0.4339]], "relaxed_in": "r²SCAN", "starting_structure": "a calculated one from the Alexandria database"}, "values": {"mean_charges_e": {"Sr": 1.42, "Au": -1.25, "Zn": -0.07, "In": 0.44}, "mean_basin_volumes_Å3": {"Sr": 19.7, "Au": 33.5, "Zn": 21.3, "In": 24.6}}, "ground_state": {"method": "r²SCAN", "program": "our DFT code", "energy_above_hull_meV_per_atom": 76, "magnetic_order": "none"}, "run_times": {"this_property": ["Our DFT code, r²SCAN single point with Bader charges (11 atoms, 450 k-points): 57 s on 4 vCPUs (Intel Xeon)."]}}